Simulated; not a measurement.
{"fragment": "I2", "formula": "I2", "face": "Co(0001)", "about": "Part of a network of reactions for the thermal atomic layer deposition of Co on itself. The slab was cut from the crystal at rev-vdW-DF2's lattice (a = 2.478, c = 4.003 Å), and is 6.0 Å thick, with its lowest 50% of atoms held. It's a magnet in rev-vdW-DF2, with up to 1.7 μB on an atom, and the learned potentials that proposed its structures take no spin. In rev-vdW-DF2's tests of this slab with Cl, CO and an adatom, a finer k-mesh than the energies' moved an energy of adsorption by up to 0.02 eV (1.2%), a wider cell (where the site was the same) by 0.01 eV (0.7%), and more held layers by 0.02 eV (0.9%), where the percentages are of those energies' mean size. r²SCAN+rVV10 makes the clean slab a stronger magnet than rev-vdW-DF2 does (1.80 μB an atom against 1.67), and can stand apart on it: counted from CH₄ and H₂, it puts a C atom 0.67 eV higher, against at most 0.13 on the pure metals without spin.", "method": "Plane-wave PAW DFT. rev-vdW-DF2 made the structures and vibrations, from starts that learned potentials proposed, and r²SCAN+rVV10, optB88-vdW and RPBE are single points on those structures. optB88-vdW is close kin to rev-vdW-DF2, so their agreement shows little, and RPBE has no dispersion, so it binds large fragments too weakly. A star marks what is adsorbed. Each fragment is alone in its cell on a clean face, where a film that grows is crowded and rough. Energies are electronic, with no zero-point energy unless they say so. The slab is Co64, with its lowest 32 atoms held, in a cell of 0.85 nm² by 25 Å, with a dipole correction. Its k-mesh is 2×2 shifted for structures and 3×3 shifted for energies, which are extrapolated from a Gaussian smearing of 0.2 eV. Each energy had a search for lower electronic states. rev-vdW-DF2's also tested for a magnet, and the other methods have spin only where it found one. Free molecules and solids were relaxed in rev-vdW-DF2 too, in cells and meshes of their own, and each method has one cutoff for them and the slab. Atoms count as bonded within 1.22 times the sum of their covalent radii plus 0.1 Å, and hollows of different stacking aren't told apart. Wavenumbers are with the slab held still, so by the reduced mass the stretch of a bond to one of its atoms is too low, by up to about half where that atom is much the lighter.", "search": "The learned potential PET-MAD relaxed 40 starts, which were made by docking it at random sites. It then tried 16 changes to the lowest. Another learned potential relaxed 48 more starts. DFT relaxed 2 of the proposed structures.", "known_errors": ["Against 9 binding energies of H, O and small molecules on Ru, Rh and Ir, derived from measurements, the mean absolute error was 0.33 eV (29% of the mean size) in rev-vdW-DF2, 0.49 (43%) in r²SCAN+rVV10, 0.33 (29%) in optB88-vdW and 0.29 (25%) in RPBE. In rev-vdW-DF2, all of them were too strong. RPBE's error is mostly that of NH₃ and two alkanes, which it binds too weakly or not at all. In rev-vdW-DF2, 7 differences between them of over 0.2 eV (0.61 on average) were 25% off, and 100% had the right sign. So rev-vdW-DF2 missed our pass mark (0.2 eV and 25%, with differences under 50% off and 85% right in sign). Trends between faces are barely tested. No measured case had a halogen, a precursor or a large ligand, or was on Mo or a compound.", "A random 75 early fragments were searched again, about three times as hard and from another seed. In rev-vdW-DF2 that found a state over 0.1 eV lower (3% of a mean formation energy) in 6 of them, by at most 0.8 eV. The larger ones among them had had about 50 to 65 starts on PET-MAD, where later ones have 112."], "first_starts_that_became_something_else_on_PET-MAD": {"2 I*": 38}, "outcome": "No minimum was found in which it stays whole. In rev-vdW-DF2 the lowest of its starts relaxed to 2 I*.", "run_times": ["a search for a fragment's poses with the learned potential PET-MAD (66 atoms): 219 s on 16 vCPUs (Intel Xeon).", "relaxations with a learned potential, and not DFT (66 atoms): 7 s on one shared H100.", "rev-vdW-DF2 relaxation of a slab, 3 runs (64 to 66 atoms): 82 to 961 s each on 16 vCPUs (Intel Xeon).", "rev-vdW-DF2 single point on a slab, with a search for lower electronic states, 2 runs (64 atoms): 125 to 431 s each on 16 vCPUs (AMD EPYC, Intel Xeon).", "r²SCAN+rVV10 single point on a slab, with a search for lower electronic states (64 atoms): 301 s on 16 vCPUs (AMD EPYC).", "optB88-vdW single point on a slab, with a search for lower electronic states (64 atoms): 136 s on 16 vCPUs (AMD EPYC).", "RPBE single point on a slab, with a search for lower electronic states (64 atoms): 103 s on 16 vCPUs (AMD EPYC)."]}